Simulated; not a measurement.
{"formula": "MgSe", "space_group": "P6_3mc", "property": "surface energy and band edges", "of": {"face": "(1 0 -1 0)", "termination": "MgSe, with MgSe at 1.21 Å beneath it as cut"}, "method": {"name": "r²SCAN+rVV10 on a slab, with HSE06 for the band edges that are marked so", "program": "dft", "known_error": "In our tests on ten faces, ionisation energies were on average 0.4 eV off in HSE06 and 0.8 in r²SCAN, and up to 1.1 and 1.7 too low (MgO), and seven faces' affinities 0.3 and 0.4 eV off on average, and up to 0.9 and 1.2; the surface energy is untested."}, "notes": ["The band edges are the crystal's own, and leave out the face's states in the gap.", "The cut breaks 7.0 Mg–Se (2.57 Å) bonds per nm², for the two new faces together.", "The slab is bare and stoichiometric. A learned potential (PET-OMat) chose its cut and starting positions, from which r²SCAN+rVV10 relaxed it, with its middle held. A reconstruction may have been missed.", "The remaining notes are on the crystal's structure and ground state.", "A real form can lie above another if it is made at high pressure or temperature. DFT can also misrank two forms, as r²SCAN puts rutile above anatase, and hcp Co above bcc.", "The gap in r²SCAN+rVV10 is typically 20 to 30% too narrow, by our tests."], "values": {"surface_energy_J_per_m2": 0.59, "ionisation_energy_eV": 6.62, "electron_affinity_eV": 3.29, "ionisation_energy_hse06_eV": 6.92, "electron_affinity_hse06_eV": 3.23, "gap_at_face_eV": 3.12, "filled_surface_states_above_valence_top_eV": 0.21, "tensile_surface_stress_averaged_over_directions_N_per_m": 0.0, "outer_atoms_move_out_from_slab_middle_A": {"Mg": -0.52, "Se": 0.17}}, "structure": {"cell": {"a": 4.208, "c": 6.791}, "sites": [["Mg", "2b", "1/3", "2/3", 0], ["Se", "2b", "1/3", "2/3", 0.3787]], "relaxed_in": "r²SCAN+rVV10", "starting_structure": "a calculated one from the Materials Project", "slab": {"atoms": 24, "thickness_A": 21.9, "surface_cell": {"a": 4.21, "b": 6.79, "gamma": 90.0}}}, "ground_state": {"method": "r²SCAN+rVV10", "program": "dft", "energy_above_hull_meV_per_atom": 19, "magnetic_order": "none"}, "notes_on_the_results": {"notes": ["The remaining notes are on the crystal's structure and ground state.", "The crystal lies 19 meV per atom above another structure of this formula, a measured one (COD 9008673) in space group Fm-3m."]}, "run_times": {"this_property": ["The learned potential PET-OMat, first guess at the structure, which DFT may not use (4 atoms): 7 s on 4 vCPUs (AMD EPYC).", "The learned potential PET-OMat, screening and relaxations of candidate slabs, 3 runs (at most 128 atoms): from 32 s (1 face) to 2.4 min (12 faces) on 16 vCPUs (AMD EPYC), summing to 3.9 min.", "r²SCAN+rVV10 relaxation in a fixed cell, 6 runs (cell with vacuum, 3 steps): from 35 s (16 atoms, 12 k-points) to 3.4 min (48 atoms, 6 k-points) on 16 vCPUs (AMD EPYC), summing to 9.9 min.", "r²SCAN+rVV10 single point, 9 runs: from 4 s (4 atoms, 108 k-points) to 92 s (24 atoms, 15 k-points, cell with vacuum) on 4 vCPUs (AMD EPYC), summing to 5.2 min.", "r²SCAN+rVV10 single point, 3 runs (cell with vacuum): from 39 s (40 atoms, 9 k-points) to 1.7 min (32 atoms, 6 k-points) on 16 vCPUs, summing to 3.7 min.", "r²SCAN+rVV10 single point with band energies, 3 runs (cell with vacuum): from 62 s (24 atoms, 15 k-points, bands at 26 k-points) to 3.8 min (48 atoms, 6 k-points, bands at 14 k-points) on 16 vCPUs (AMD EPYC), summing to 7.2 min.", "r²SCAN+rVV10 single point with band energies (4 atoms, 75 k-points, bands at 1 k-point): 6 s on 4 vCPUs (AMD EPYC).", "HSE06 single point with band energies (4 atoms, 75 k-points, bands at 1 k-point): 5 s on 16 vCPUs (AMD EPYC).", "HSE06 single point, 3 runs (cell with vacuum): from 74 s (16 atoms, 6 k-points) to 10 min (32 atoms, 4 k-points) on 16 vCPUs (AMD EPYC), summing to 15 min.", "Together these used 11 vCPU-hours.", "These runs were for 3 cuts of its faces together."]}}